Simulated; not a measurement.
{"formula": "Li3IrF7", "space_group": "Cm", "property": "band gap", "method": {"name": "HSE06, without phonons or spin–orbit coupling", "program": "The DFT code (and the DFT code for the ground state's spin–orbit coupling)", "known_error": "In our one test on a magnet of a 4d or 5d metal HSE06's gap was about 2 eV wider than the measured one, and in 44 magnetic insulators of 3d metals it missed by 0.7 eV on average."}, "notes": ["Spin–orbit coupling, which is left out, may change this gap.", "An atomic sphere holds only a third to three quarters of a 4d or 5d ion's spin.", "Coordinates of k are in the reciprocal axes of the conventional cell.", "The remaining notes are on the crystal's structure and ground state.", "The magnetic orders were compared without spin–orbit coupling, which is strong on Ir, and can change which is lowest.", "r²SCAN can choose the wrong magnetic order, or give one to a crystal that really has none."], "caution": "The crystal's structure or ground state is in some doubt; see the notes after the results.", "structure": {"cell": {"a": 6.892, "b": 7.31, "c": 5.612, "beta": 107.6}, "sites": [["Li", "2a", 0, 0, 0], ["Li", "4b", 0.1032, 0.2244, 0.4172], ["Ir", "2a", 0.4762, 0, 0.8252], ["F", "2a", 0.021, 0, 0.3202], ["F", "2a", 0.2073, 0, 0.8553], ["F", "2a", 0.7393, 0, 0.7727], ["F", "4b", 0.0531, 0.3078, 0.0766], ["F", "4b", 0.3992, 0.1907, 0.5658]], "relaxed_in": "r²SCAN", "starting_structure": "a calculated one from the Alexandria database"}, "values": {"band_gap_eV": 2.12, "gap_type": "direct", "valence_top_at": "zone-boundary point k = (0, 0, 0.5)", "conduction_bottom_at": "zone-boundary point k = (0, 0, 0.5)", "least_direct_gap_eV": 2.12, "band_gap_with_spin_orbit_eV": null, "sizes_of_the_largest_moments_within_atomic_spheres_μB": {"Ir": 0.53}}, "ground_state": {"method": "r²SCAN", "program": "The DFT code, and the DFT code for spin–orbit coupling, in r²SCAN's locally collinear form", "energy_above_hull_meV_per_atom": 67, "band_gap_eV": 0.5, "band_gap_with_spin_orbit_eV": 0.85, "magnetic_order": "ferromagnetic", "kind_of_order_is_decided_in_this_method": false}, "notes_on_the_results": {"notes": ["Both edges belong to the minority spin.", "The conduction bands are as low at Γ, to within 0.01 eV.", "HSE06 with spin–orbit coupling isn't set up here for magnets. The change that the coupling makes in r²SCAN would leave a gap of 2.47 eV, but what it does to this partly filled shell there needn't hold in HSE06.", "The remaining notes are on the crystal's structure and ground state.", "The magnetic order is undecided, since the lowest states are too close to rank with confidence.", "Spin–orbit coupling takes the ground state's largest spin moment from 0.51 to 0.09 μB.", "The two runs' gaps are 0.87 eV with the coupling and 0.52 eV without it, and the gap that is given adds that change to the ground state's own. The spins' common axis was held where it started, and another may be lower in energy.", "With spin–orbit coupling, Ir's spin density can point many ways within each atom, and r²SCAN has no unique form for that. The run with it takes the locally collinear form, which follows the spin's direction at each point. The gap and Ir's spin can depend strongly on that choice, and on the code. The projected form, which is the DFT code's default and takes only the spin along one axis, tends to give narrower gaps, and the multicollinear form wider ones. None is known to be the most accurate."]}, "run_times": {"this_property": ["HSE06 single point with band energies (11 atoms, 48 k-points, bands at 3 k-points, spin-polarised): 14 s on 16 vCPUs (AMD EPYC)."]}}